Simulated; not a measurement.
{"formula": "Au6InSn", "space_group": "P4/mmm", "property": "relaxed structure and formation energy", "method": {"name": "r²SCAN", "program": "dft", "known_error": "On alloys and other crystals with few anions or none in our tests, it missed measured formation enthalpies by 0.05 eV per atom and volumes by 1.5% on average. Its competing phases and elements may have used any of our builds. Put on one zero, their energies agreed within 0.13 meV per atom in nine of ten, but about one magnetic run in fifty ended in another state."}, "notes": ["A learned potential took the relaxation's first steps, and DFT finished it. No distortion of lower symmetry was looked for, except any that an order of spins or orbitals brings, so the crystal may be unstable against one.", "The values with spin–orbit coupling rest on a further run, with no atom moved. All the others leave it out.", "The hull is built from a list of measured and predicted phases of these elements, in the same method. Most of those were relaxed by a learned potential and then loosely by DFT, which in a few left the potential's cell as it was.", "In our tests the cohesive energies of 22 transition metals missed by 0.4 eV per atom on average, and a compound carries its elements' errors in proportion.", "The states at the Fermi level are averaged over about 0.1 eV.", "A label such as Au1 counts that element's sites, in the structure's order.", "The formation energy is relative to fcc Au, tetragonal In and grey Sn.", "r²SCAN puts grey tin, the reference for Sn, about 0.1 eV per atom too far below white tin, the metal (against the real difference in Mehl et al., arXiv:2010.07168). So a metal's formation energy can be about 0.1 eV too high for each Sn atom, as our fit to measured intermetallics also finds, with a wide scatter. That changes its energy above the hull only where elemental Sn is a competing phase."], "values": {"formation_energy_eV_per_atom": -0.038, "energy_above_hull_meV_per_atom": 69, "cohesive_energy_eV_per_atom": 3.31, "band_gap_eV": 0.0, "states_at_fermi_level_per_eV_per_atom": 0.29, "unenhanced_sommerfeld_coefficient_mJ_per_K2_per_mol_of_atoms": 0.68, "density_g_per_cm3": 15.72, "volume_Å3_per_atom": 18.69, "magnetic_order": "none", "formation_energy_with_spin_orbit_eV_per_atom": -0.034, "band_gap_with_spin_orbit_eV": 0.0, "states_at_fermi_level_with_spin_orbit_per_eV_per_atom": 0.28, "dimensions_of_bonding": 3, "is_polar": false, "nearest_neighbours_Å": {"Au–Au": 2.96, "Au–In": 2.96, "Au–Sn": 2.97}, "neighbours": {"Au1": "8 Au at 2.96 Å and 4 In at 2.97 Å [cuboctahedron]", "Au2": "4 Sn at 2.97 Å and 8 Au at 3.01 Å [cuboctahedron]", "Au3": "8 Au (2 at 2.96, 4 at 2.97 and 2 at 3.01 Å), 2 In at 2.96 Å and 2 Sn at 3.01 Å [cuboctahedron]", "In": "12 Au (8 at 2.96 and 4 at 2.97 Å) [cuboctahedron]", "Sn": "12 Au (4 at 2.97 and 8 at 3.01 Å) [cuboctahedron]"}, "lowest_mixture_of_other_formulas": [{"formula": "Au2InSn", "space_group": "P2_1/m", "share_of_atoms": 0.5, "formation_energy_eV_per_atom": -0.214, "structure_is_from": "Alexandria"}, {"formula": "Au", "share_of_atoms": 0.5}], "energy_above_that_mixture_meV_per_atom": 69}, "structure": {"cell": {"a": 4.198, "c": 8.488}, "sites": [["Au", "1a", 0, 0, 0], ["Au", "1b", 0, 0, 0.5], ["Au", "4i", 0, 0.5, 0.2457], ["In", "1c", 0.5, 0.5, 0], ["Sn", "1d", 0.5, 0.5, 0.5]], "relaxed_in": "r²SCAN", "before_relaxation": {"source": "a calculated one from the Alexandria database", "space_group": "P4/mmm", "cell": {"a": 4.279, "c": 8.411}, "sites": [["Au", "1a", 0, 0, 0], ["Au", "1b", 0, 0, 0.5], ["Au", "4i", 0, 0.5, 0.2469], ["In", "1c", 0.5, 0.5, 0], ["Sn", "1d", 0.5, 0.5, 0.5]]}}, "notes_on_the_results": {"notes": ["Another structure of this formula, one from Alexandria in space group I4/mmm, lies 31 meV per atom below the crystal. That structure has a formation energy of −0.069 eV per atom and 19.3 Å³ per atom, and is listed with 8 atoms in its primitive cell. On its own mesh of k-points, that structure's gap is zero in r²SCAN.", "No lower state came from starting with parallel spins."]}, "run_times": {"relaxation_and_ground_state": ["The learned potential PET-MAD, first guess at the structure, which DFT may not use (8 atoms): 13 s on 4 vCPUs (Intel Xeon).", "r²SCAN single point, 5 runs (8 atoms): from 14 s (216 k-points, light settings) to 30 s (576 k-points) on 4 vCPUs (Intel Xeon), summing to 1.8 min.", "r²SCAN relaxation (8 atoms, 294 k-points, 6 steps): 37 s on 4 vCPUs (Intel Xeon).", "r²SCAN relaxation (8 atoms, 576 k-points, 6 steps): 13 s on 16 vCPUs (Intel Xeon).", "r²SCAN single point with band energies (8 atoms, 294 k-points, bands at 158 k-points): 42 s on 4 vCPUs (Intel Xeon).", "r²SCAN single point with density of states (8 atoms, 128 k-points, 1,024-point k-mesh for the density of states): 37 s on 4 vCPUs (Intel Xeon).", "r²SCAN+SOC single point with density of states (8 atoms, 128 k-points, 1,024-point k-mesh for the density of states): 24 s on 16 vCPUs (Intel Xeon).", "Together these used 25 vCPU-minutes."]}}